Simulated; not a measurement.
{"material": "amorphous SiO₂/largely crystalline HfO₂ with an oxide layer of 75% Sr and 25% Ga", "family": "dipole layers between amorphous silica and largely crystalline hafnia", "design": {"dopant": "Sr", "codopant": "Ga", "share": 25}, "added_cations_1e14_per_cm2": {"Ga": 1.81, "Sr": 5.44}, "method": "Learned potentials made this structure. NEP89 quenched the two films, and PET-MAD relaxed them, and then, with every mass set to 25 u, melted the middle of the stack at 5000 K, held it at 3200 K for 4.5 ps, cooled it to 1400 K in 9 ps and then to 100 K, and relaxed it. r²SCAN at 500 eV (PAW, Γ point, dipole correction) then relaxed it for up to 12 steps, towards 0.12 eV/Å. Atoms tagged 0 stayed where the potentials put them, and those tagged 2 moved as one body. The undoped stacks' and crystalline oxides' values were calculated beforehand in the DFT code, with the same PAW files. A threshold shift is the vacuum step of a blank, which is the same stack with a layer of HfO₂, less this stack's.", "check_against_measurements": "This method missed its check: for six elements, differences between mean shifts were 0.32 V off, where 0.25 was allowed and predicting no change gives 0.44. That supports a large change's direction, and not its size. The other quantities are unchecked. No measured shift was compared for Ga. Measured with Sr alone, in other stacks: the most negative of five caps of unknown dose (Kirsch et al., Applied Physics Letters, 2008), whose shifts were 0.25 to 0.6 V in size (Sivasubramani et al., VLSI Symposium 2007).", "limits": "There is no silicon channel, gate metal or fixed charge, and the layer was put at the interface by hand. The potentials have no explicit long-range electrostatics. PET-MAD's energies favour large dipoles more than r²SCAN's do, so it probably exaggerates differences between layers. The slab's free faces can set its gap. The melt's height is fixed by an assumed volume for each oxide, which the added thickness mostly repeats.", "note": "This is one small glass. Its step scatters from glass to glass by 0.6 to 1.2 V, depending on the layer, so only the mean of many is a prediction. A state's shares are as the DFT code divides it among the atoms, and another division would give other shares.", "zero_of_the_shifts": "The blank only adds HfO₂ to HfO₂, which should shift nothing, yet its vacuum step lies 0.26 ± 0.05 V from that of the stack with no layer, for an unknown cause. So the zero of these shifts is unsure by about that much, and those from the blank were mostly more negative than the measured ones.", "threshold_shift_of_all_cells_V": {"mean": -0.777, "standard_error": 0.074, "cells": 128, "mean_from_the_stack_with_no_layer": -0.512}, "r2SCAN": {"vacuum_step_hafnia_less_silica_eV": 0.295, "slab_gap_eV": 3.506, "highest_filled_state_shares": {"Si": 0.0, "O": 0.95, "Hf": 0.04, "Sr": 0.01, "Ga": 0.0}, "lowest_empty_state_shares": {"Si": 0.21, "O": 0.69, "Hf": 0.0, "Sr": 0.09, "Ga": 0.01}, "threshold_shift_V": -1.901, "largest_force_left_eV_per_angstrom": 0.115, "dopants": {"Ga": {"effective_coordination_number": 4.25, "oxygen_bond_angstrom": 1.871, "share_of_its_oxygens_on_Si": 0.33, "share_of_its_oxygens_on_Hf": 0.67}, "Sr": {"effective_coordination_number": 4.64, "oxygen_bond_angstrom": 2.508, "share_of_its_oxygens_on_Si": 0.68, "share_of_its_oxygens_on_Hf": 0.48}}, "Si_O_Si_bridges": 41, "oxygens_on_one_Si": 14, "O_O_bonds": 0}, "structure_from_the_learned_potentials": {"cell_angstrom": [10.5, 10.5, 29.0], "elements": "Si Si O O Si O O Si O Si Si Si O O O O Si Si O O O O Si O O O O O Si O Si O O O O O Si O Si O Si O O O O O O O O O Si O Si Si Si Si O Si O O O O O Si Si O O O O O O Si O Hf O Hf O O O O O O O O O Hf O Hf Hf O O O O O O Hf Hf O Hf Hf O O O O O O Hf Hf O Hf Hf Hf O O Hf O Hf O O Hf O Hf O O Hf Hf O Hf O O O O O O Hf O O O O Hf O Hf O O O Sr O O Sr Sr O Sr Sr Sr O Ga O Ga O O O", "tags": "01100001000110100010110101011010010101101011100000010111000111101101010122212111112121121221121211112112222111212221222222221211222111221122111111111111111111111", "positions_angstrom": [[4.136, 7.156, 6.267], [7.875, 9.723, 14.045], [8.109, 5.389, 15.008], [8.192, 3.64, 8.585], [0.783, 10.255, 5.919], [3.46, 0.611, 8.951], [5.888, 6.121, 8.485], [4.219, 6.281, 11.438], [10.328, 5.417, 7.864], [1.398, 2.364, 6.412], [1.23, 7.497, 5.838], [1.094, 9.03, 14.816], [9.027, 9.432, 12.794], [1.045, 3.868, 5.988], [1.777, 5.964, 9.227], [9.166, 0.664, 8.784], [3.33, 0.616, 7.343], [4.938, 7.411, 8.882], [1.524, 8.381, 16.216], [4.761, 0.127, 6.804], [3.864, 4.007, 13.149], [6.758, 3.614, 16.45], [5.347, 4.935, 7.463], [3.455, 1.768, 11.498], [4.253, 4.158, 8.372], [7.17, 8.281, 14.23], [7.31, 9.97, 7.02], [0.777, 8.479, 11.811], [9.928, 8.047, 12.697], [4.71, 5.647, 6.148], [8.605, 2.184, 9.497], [0.608, 2.029, 7.793], [0.932, 1.259, 5.283], [1.243, 0.967, 10.245], [3.703, 7.352, 7.826], [3.662, 5.02, 10.651], [5.804, 9.42, 7.088], [2.05, 3.348, 9.46], [7.525, 3.843, 15.057], [8.168, 1.87, 6.638], [0.855, 2.306, 9.381], [9.794, 10.191, 6.515], [5.207, 5.906, 14.727], [3.122, 1.764, 14.153], [3.047, 9.694, 11.244], [0.265, 6.257, 5.394], [1.03, 7.616, 7.467], [5.348, 8.243, 6.02], [2.071, 10.156, 6.937], [5.714, 8.797, 8.592], [7.937, 3.423, 7.012], [9.997, 2.772, 10.14], [8.584, 0.428, 7.262], [2.805, 0.634, 10.481], [2.856, 4.73, 9.287], [2.332, 8.559, 12.236], [6.418, 3.913, 6.835], [10.377, 4.962, 6.301], [2.784, 7.264, 5.41], [4.798, 7.437, 10.456], [2.454, 8.88, 13.819], [7.517, 1.964, 10.593], [8.768, 2.826, 14.81], [0.256, 6.779, 8.632], [2.854, 2.703, 12.904], [9.288, 6.649, 12.332], [2.973, 2.084, 6.714], [9.648, 7.315, 9.565], [0.846, 8.879, 5.068], [3.075, 7.104, 12.211], [8.918, 4.305, 6.057], [5.23, 4.786, 13.563], [3.556, 0.193, 23.868], [10.176, 7.191, 22.405], [6.042, 1.941, 22.105], [9.054, 5.373, 19.809], [6.04, 5.44, 22.112], [4.521, 7.237, 20.272], [7.704, 3.715, 19.416], [4.813, 3.665, 20.231], [2.214, 0.414, 19.501], [6.449, 3.738, 13.786], [0.79, 8.939, 22.112], [8.573, 10.442, 15.338], [0.788, 5.442, 22.118], [1.273, 3.948, 17.58], [1.694, 8.474, 19.062], [2.263, 1.942, 23.497], [2.353, 1.18, 15.934], [8.804, 3.69, 23.873], [8.765, 1.946, 21.909], [8.195, 1.313, 17.877], [2.359, 6.025, 18.448], [3.518, 1.948, 21.913], [4.617, 0.264, 20.311], [10.175, 3.691, 22.402], [3.506, 1.992, 19.53], [6.294, 7.512, 16.698], [0.843, 7.092, 17.703], [9.037, 2.09, 19.574], [6.04, 8.94, 22.109], [4.424, 8.753, 18.156], [9.82, 0.118, 20.057], [3.516, 8.939, 21.916], [3.554, 3.69, 23.871], [8.762, 5.44, 21.916], [2.262, 5.44, 23.501], [3.44, 9.194, 19.804], [10.16, 5.466, 18.184], [8.709, 8.661, 19.733], [2.262, 8.939, 23.5], [9.628, 1.472, 16.419], [8.804, 0.194, 23.863], [8.803, 7.191, 23.875], [7.511, 8.939, 23.497], [6.962, 9.185, 19.036], [10.179, 0.191, 22.396], [6.363, 3.69, 23.922], [3.513, 5.44, 21.915], [7.513, 1.942, 23.493], [3.553, 7.19, 23.87], [4.928, 0.192, 22.398], [6.365, 0.193, 23.923], [1.113, 3.689, 23.929], [3.586, 5.308, 19.801], [7.511, 5.44, 23.5], [0.022, 7.931, 14.231], [6.067, 3.674, 18.321], [1.116, 0.192, 23.923], [1.113, 7.193, 23.932], [6.363, 7.191, 23.925], [10.236, 2.686, 18.11], [3.78, 10.42, 16.115], [5.139, 1.975, 18.299], [4.925, 3.69, 22.397], [8.765, 8.937, 21.914], [5.115, 5.452, 18.366], [10.004, 7.125, 20.357], [0.791, 1.943, 22.109], [4.926, 7.189, 22.399], [2.309, 3.718, 19.546], [5.92, 7.456, 18.63], [7.616, 6.761, 19.493], [10.053, 3.683, 20.384], [9.843, 8.614, 18.119], [6.094, 0.073, 17.157], [5.539, 5.731, 12.211], [0.713, 2.796, 15.814], [9.979, 1.418, 12.908], [5.812, 0.74, 11.569], [0.678, 0.403, 17.13], [3.919, 8.005, 15.842], [0.105, 4.883, 14.338], [8.092, 5.833, 10.508], [0.772, 0.107, 14.638], [0.696, 10.044, 18.739], [2.745, 2.474, 17.454], [6.889, 6.76, 15.177], [1.253, 5.541, 16.25], [6.908, 0.307, 13.398], [1.326, 3.113, 12.681]]}, "structure_after_r2SCAN": {"cell_angstrom": [10.5, 10.5, 29.0], "elements": "Si Si O O Si O O Si O Si Si Si O O O O Si Si O O O O Si O O O O O Si O Si O O O O O Si O Si O Si O O O O O O O O O Si O Si Si Si Si O Si O O O O O Si Si O O O O O O Si O Hf O Hf O O O O O O O O O Hf O Hf Hf O O O O O O Hf Hf O Hf Hf O O O O O O Hf Hf O Hf Hf Hf O O Hf O Hf O O Hf O Hf O O Hf Hf O Hf O O O O O O Hf O O O O Hf O Hf O O O Sr O O Sr Sr O Sr Sr Sr O Ga O Ga O O O", "tags": "01100001000110100010110101011010010101101011100000010111000111101101010122212111112121121221121211112112222111212221222222221211222111221122111111111111111111111", "positions_angstrom": [[4.136, 7.156, 6.267], [8.086, 9.457, 14.017], [8.321, 5.096, 14.94], [8.192, 3.64, 8.585], [0.783, 10.255, 5.919], [3.46, 0.611, 8.951], [5.888, 6.121, 8.485], [4.336, 6.167, 11.444], [10.328, 5.417, 7.864], [1.398, 2.364, 6.412], [1.23, 7.497, 5.838], [1.269, 8.786, 14.856], [9.261, 9.14, 12.817], [1.045, 3.868, 5.988], [1.794, 5.938, 9.21], [9.166, 0.664, 8.784], [3.33, 0.616, 7.343], [4.938, 7.411, 8.882], [1.808, 8.072, 16.187], [4.761, 0.127, 6.804], [4.065, 3.764, 13.117], [6.991, 3.267, 16.377], [5.347, 4.935, 7.463], [3.494, 1.678, 11.477], [4.253, 4.158, 8.372], [7.296, 8.048, 14.181], [7.31, 9.97, 7.02], [0.959, 8.183, 11.802], [10.141, 7.758, 12.717], [4.71, 5.647, 6.148], [8.606, 2.182, 9.52], [0.608, 2.029, 7.793], [0.932, 1.259, 5.283], [1.286, 0.908, 10.253], [3.703, 7.352, 7.826], [3.646, 4.953, 10.688], [5.804, 9.42, 7.088], [2.059, 3.312, 9.461], [7.751, 3.555, 15.004], [8.168, 1.87, 6.638], [0.881, 2.249, 9.397], [9.794, 10.191, 6.515], [5.429, 5.692, 14.685], [3.345, 1.518, 14.08], [3.064, 9.586, 11.211], [0.265, 6.257, 5.394], [1.03, 7.616, 7.467], [5.348, 8.243, 6.02], [2.071, 10.156, 6.937], [5.714, 8.797, 8.592], [7.937, 3.423, 7.012], [10.024, 2.726, 10.144], [8.584, 0.428, 7.262], [2.861, 0.538, 10.48], [2.859, 4.697, 9.305], [2.486, 8.428, 12.247], [6.418, 3.913, 6.835], [10.377, 4.962, 6.301], [2.784, 7.264, 5.41], [4.84, 7.343, 10.454], [2.593, 8.819, 13.81], [7.516, 2.004, 10.616], [8.985, 2.554, 14.702], [0.256, 6.779, 8.632], [2.95, 2.515, 12.908], [9.477, 6.375, 12.34], [2.973, 2.084, 6.714], [9.653, 7.326, 9.56], [0.846, 8.879, 5.068], [3.303, 7.006, 12.334], [8.918, 4.305, 6.057], [5.401, 4.601, 13.524], [3.944, -0.221, 23.845], [10.564, 6.777, 22.381], [6.43, 1.528, 22.081], [9.396, 4.974, 19.785], [6.428, 5.027, 22.088], [4.876, 6.836, 20.235], [8.066, 3.319, 19.357], [5.204, 3.268, 20.209], [2.601, 0.023, 19.486], [6.621, 3.511, 13.716], [1.178, 8.525, 22.089], [8.74, 10.116, 15.361], [1.176, 5.028, 22.095], [1.625, 3.615, 17.627], [2.076, 8.095, 19.001], [2.651, 1.528, 23.473], [2.686, 0.9, 15.937], [9.192, 3.276, 23.85], [9.153, 1.533, 21.886], [8.573, 0.947, 17.861], [2.576, 5.555, 18.538], [3.906, 1.534, 21.889], [5.004, -0.159, 20.286], [10.563, 3.277, 22.378], [3.902, 1.571, 19.566], [6.641, 7.175, 16.685], [1.159, 6.714, 17.697], [9.415, 1.703, 19.563], [6.428, 8.526, 22.086], [4.781, 8.374, 18.123], [10.206, -0.288, 20.034], [3.904, 8.525, 21.893], [3.942, 3.277, 23.848], [9.15, 5.026, 21.893], [2.65, 5.026, 23.478], [3.811, 8.785, 19.791], [10.43, 5.089, 18.102], [9.074, 8.247, 19.726], [2.65, 8.526, 23.476], [10.002, 1.103, 16.4], [9.192, -0.22, 23.84], [9.191, 6.777, 23.851], [7.899, 8.526, 23.474], [7.326, 8.78, 19.04], [10.567, -0.222, 22.373], [6.751, 3.276, 23.899], [3.901, 5.026, 21.891], [7.901, 1.528, 23.47], [3.941, 6.776, 23.846], [5.316, -0.222, 22.375], [6.753, -0.221, 23.899], [1.501, 3.276, 23.905], [3.939, 4.899, 19.789], [7.899, 5.026, 23.476], [0.252, 7.644, 14.245], [6.4, 3.281, 18.309], [1.504, -0.222, 23.899], [1.501, 6.779, 23.909], [6.751, 6.778, 23.902], [10.636, 2.27, 18.118], [4.153, 10.184, 16.066], [5.504, 1.574, 18.29], [5.313, 3.277, 22.374], [9.153, 8.523, 21.891], [5.445, 5.058, 18.341], [10.394, 6.708, 20.308], [1.179, 1.529, 22.086], [5.314, 6.775, 22.375], [2.7, 3.271, 19.566], [6.272, 7.061, 18.612], [7.959, 6.368, 19.498], [10.42, 3.303, 20.352], [10.185, 8.234, 18.089], [6.526, -0.315, 17.182], [5.668, 5.522, 12.139], [0.986, 2.488, 15.81], [10.077, 1.136, 12.886], [5.903, 1.514, 12.299], [1.063, 0.058, 17.137], [4.219, 7.81, 15.8], [0.341, 4.57, 14.415], [8.142, 5.813, 10.536], [0.858, -0.138, 14.715], [1.07, 9.663, 18.732], [3.126, 2.202, 17.367], [7.155, 6.502, 15.121], [1.633, 5.223, 16.255], [7.244, 0.103, 13.308], [1.432, 2.935, 12.746]]}, "run_times": ["melt and quench of 2 cells with the learned potential PET-MAD, 64 runs (161 atoms): 2,079 to 7,228 s each on 4 vCPUs (AMD EPYC, Intel Xeon).", "r²SCAN relaxation, 128 runs (161 atoms): 100 to 903 s each on 16 vCPUs (AMD EPYC, Intel Xeon).", "HSE06 single point, 4 runs (161 atoms): 386 to 603 s each on 16 vCPUs (AMD EPYC)."]}